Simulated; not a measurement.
{"formula": "ZnFeSi4O10", "space_group": "P4/ncc", "property": "relaxed structure and formation energy", "method": {"name": "r²SCAN+U (U = 2.5 eV on Fe)", "program": "dft", "known_error": "On oxides and halides with a U in our tests, it missed measured formation enthalpies by 0.03 eV per atom and volumes by 1% on average. Its competing phases and elements may have used any of our builds. Put on one zero, their energies agreed within 0.13 meV per atom in nine of ten, but about one magnetic run in fifty ended in another state."}, "notes": ["A learned potential took the relaxation's first steps, and DFT finished it. No distortion of lower symmetry was looked for, except any that an order of spins or orbitals brings, so the crystal may be unstable against one.", "The hull is built from a list of measured and predicted phases of these elements, in the same method. Most of those were relaxed by a learned potential and then loosely by DFT, which in a few left the potential's cell as it was.", "The energies of the metals with a U, and of O₂, F₂ and Cl₂, each have a shift that is fitted to measured formation enthalpies.", "A label such as O1 counts that element's sites, in the structure's order.", "The formation energy is relative to hcp Zn, Fe's fitted energy, diamond Si and O₂'s fitted energy.", "In our tests on oxides, the gap in r²SCAN with a U missed measured ones by 0.5 eV on average, and was about as often too wide as too narrow.", "r²SCAN+U can choose the wrong magnetic order, or give one to a crystal that really has none."], "caution": "Some of these results are doubtful; see the notes after them.", "values": {"formation_energy_eV_per_atom": -2.691, "energy_above_hull_meV_per_atom": 60, "band_gap_eV": 3.58, "gap_is_direct": true, "least_direct_gap_eV": 3.58, "density_g_per_cm3": 3.38, "volume_Å3_per_atom": 12.07, "magnetic_order": "antiferromagnetic", "kind_of_order_is_decided_in_this_method": false, "net_moment_μB_per_formula_unit": 0.0, "dimensions_of_bonding": 3, "is_polar": false, "nearest_neighbours_Å": {"Si–O": 1.61, "Fe–O": 2.06, "Zn–O": 2.08}, "neighbours": {"Zn": "8 O (4 at 2.08 and 4 at 2.65 Å)", "Fe": "4 O at 2.06 Å [FeO₄ square]", "Si": "4 O (3 at 1.61 and 1 at 1.62 Å) [SiO₄ tetrahedron, angles 105 to 115°]", "O1": "2 Si at 1.61 Å (172° apart)", "O2": "2 Si at 1.61 and 1.62 Å (152° apart) and 1 Zn at 2.65 Å", "O3": "1 Si at 1.61 Å, 1 Fe at 2.06 Å and 1 Zn at 2.08 Å"}, "shortest_distances_of_other_pairs_Å": {"Zn–Si": 2.96, "Si–Si": 3.13, "Fe–Si": 3.24, "Zn–Fe": 3.74}, "lowest_mixture_of_other_formulas": [{"formula": "SiO2", "space_group": "P3_221", "share_of_atoms": 0.562, "formation_energy_eV_per_atom": -3.12, "structure_is_from": "the Materials Project"}, {"formula": "Fe2SiO4", "space_group": "Pnma", "share_of_atoms": 0.219, "formation_energy_eV_per_atom": -2.203, "structure_is_from": "the Materials Project"}, {"formula": "Zn2SiO4", "space_group": "R-3", "share_of_atoms": 0.219, "formation_energy_eV_per_atom": -2.347, "structure_is_from": "the Materials Project"}], "energy_above_that_mixture_meV_per_atom": 60}, "structure": {"origin_choice": 2, "cell": {"a": 7.228, "c": 14.781}, "sites": [["Zn", "4b", 0.75, 0.25, 0], ["Fe", "4c", 0.25, 0.25, 0.0658], ["Si", "16g", 0.0135, 0.5941, 0.145], ["O", "8f", 0.5649, 0.4351, 0.25], ["O", "16g", 0.0024, 0.1862, 0.8737], ["O", "16g", 0.0213, 0.6666, 0.4255]], "relaxed_in": "r²SCAN+U (U = 2.5 eV on Fe)", "before_relaxation": {"source": "a calculated one from the Materials Project", "space_group": "P4/ncc", "origin_choice": 2, "cell": {"a": 7.21, "c": 14.782}, "sites": [["Zn", "4b", 0.75, 0.25, 0], ["Fe", "4c", 0.25, 0.25, 0.0669], ["Si", "16g", 0.0131, 0.5924, 0.145], ["O", "8f", 0.5638, 0.4362, 0.25], ["O", "16g", 0.0009, 0.1872, 0.8739], ["O", "16g", 0.0188, 0.6667, 0.4257]]}}, "notes_on_the_results": {"notes": ["The lowest orders that were compared lie within 1 meV per magnetic atom of each other, so in this method the crystal would order only below about 10 K, if at all, unless other pairs of spins couple more strongly.", "Through its 8 O, Zn shares edges with 4 Si, and corners with 4 Fe and 4 Si. Through its 4 O, Fe shares corners with 4 Zn and 4 Si. Through its 4 O, Si shares an edge with 1 Zn, and corners with 1 Zn, 1 Fe and 3 Si (Si–O–Si 152 to 172°).", "No other structure of this formula was found to lie lower.", "The magnetic order is undecided, since the lowest states are too close to rank with confidence.", "The gap depends on the order: in r²SCAN+U and on the same k-points, another state, with a net moment of 2.0 μB per formula unit, has a gap that is 0.09 eV narrower.", "Occupations of the d shells' natural orbitals, out of 1 for each spin, with U = 2.5 eV on Fe: Fe, majority 1.00 × 3, 0.99, 0.98 and minority 0.94, 0.15, 0.05, 0.02 × 2.", "The electrons with a U may settle in several states, and this is the lowest that a search found in this cell.", "The band gap is direct, at Γ. The valence bands are as high at M, to within 0.01 eV."]}, "run_times": {"relaxation_and_ground_state": ["The learned potential PET-OMat, first guess at the structure, which DFT may not use (64 atoms): 13 s on 4 vCPUs (Intel Xeon).", "r²SCAN+U single point, 20 runs (spin-polarised): from 19 s (64 atoms, 16 k-points) to 2.0 min (128 atoms, 16 k-points, light settings) on 16 vCPUs, summing to 14 min.", "r²SCAN+U single point, 3 runs (64 atoms, light settings): from 47 s (16 k-points) to 70 s (8 k-points, spin-polarised) on 4 vCPUs (Intel Xeon), summing to 3.0 min.", "r²SCAN+U search for the lowest filling of the orbitals (64 atoms, 4 k-points, spin-polarised, light settings): 2.0 min on 16 vCPUs (Intel Xeon).", "r²SCAN+U search for the lowest filling of the orbitals (64 atoms, 4 k-points, spin-polarised, light settings): 93 s on 4 vCPUs (Intel Xeon).", "r²SCAN+U relaxation (64 atoms, 16 k-points, spin-polarised, 7 steps): 99 s on 16 vCPUs (Intel Xeon).", "r²SCAN+U single point with band energies, 2 runs (64 atoms, 75 k-points, spin-polarised): 2.4 min (bands at 6 k-points) and 2.5 min (bands at 16 k-points) on 16 vCPUs (Intel Xeon).", "Together these used 6.4 vCPU-hours."]}}